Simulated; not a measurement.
{"formula": "GaSe2", "space_group": "P-1", "property": "band gap", "method": {"name": "HSE06, without phonons or spin–orbit coupling, but for the values that name the coupling", "program": "dft", "known_error": "In our tests on 150 semiconductors to which it gave 1 to 4 eV, HSE06 missed the measured gap by 0.3 eV on average, and was up to about 1 eV too narrow in ionic ones."}, "notes": ["HSE06's band edges were sought on its k-mesh, at points where the ground state's bands lie at or near their edges, and where its own levels pointed to a narrower gap. So a place that symmetry doesn't fix is usually taken from those bands, and is only rough.", "Coordinates of k are in the reciprocal axes of the conventional cell."], "values": {"band_gap_eV": 1.34, "gap_type": "indirect, but nearly direct", "valence_top_at": "near k = (0.09, 0.29, 0.02)", "conduction_bottom_at": "zone-boundary point k = (0, 0.5, 0)", "least_direct_gap_eV": 1.36, "least_direct_gap_at": "zone-boundary point k = (0, 0.5, 0)", "band_gap_with_spin_orbit_eV": 1.34}, "structure": {"cell": {"a": 3.851, "b": 5.271, "c": 7.83, "alpha": 100.43, "beta": 96.9, "gamma": 96.34}, "sites": [["Ga", "2i", 0.2134, 0.5027, 0.3329], ["Se", "2i", 0.1622, 0.6969, 0.0879], ["Se", "2i", 0.3184, 0.779, 0.6308]], "relaxed_in": "r²SCAN+rVV10", "starting_structure": "a calculated one from the Alexandria database"}, "ground_state": {"method": "r²SCAN+rVV10", "program": "dft", "energy_above_hull_meV_per_atom": 89, "band_gap_eV": 0.73, "magnetic_order": "none"}, "notes_on_the_results": {"notes": ["At their nearest, the two edges' k-points lie 0.28 Å⁻¹ apart.", "Spin–orbit coupling doesn't change the gap in r²SCAN on this structure, and so is taken not to change HSE06's."]}, "run_times": {"this_property": ["HSE06 single point with band energies (6 atoms, 105 k-points, bands at 6 k-points): 24 s on 16 vCPUs (Intel Xeon).", "r²SCAN single point, 2 runs (6 atoms): 8 s (72 k-points) and 10 s (240 k-points) on 4 vCPUs.", "r²SCAN single point with band energies (6 atoms, 162 k-points, bands at 414 k-points): 9 s on 16 vCPUs (AMD EPYC).", "r²SCAN single point with band energies, 3 runs (6 atoms, 162 k-points): from 12 s (bands at 39 k-points) to 13 s (bands at 15 k-points) on 4 vCPUs (AMD EPYC), summing to 38 s.", "r²SCAN+SOC single point with band energies (6 atoms, 105 k-points, with a search for the band edges over many further k-points): 9 s on 16 vCPUs (AMD EPYC).", "Together these used 15 vCPU-minutes.", "Of these, the runs added for a study of the band edges with spin–orbit coupling (methods run: r²SCAN, r²SCAN+SOC) used 8.5 vCPU-minutes.", "A calculation may also rest on runs that weren't added for it."]}}